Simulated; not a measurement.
{"formula": "CsTa3O6(SeO3)2", "space_group": "P-3m1", "property": "effective masses", "method": {"name": "r²SCAN without spin–orbit coupling or phonons, as the bare bands' conductivity masses, averaged over each edge's carriers at 300 K", "program": "The DFT code and BoltzTraP2 26.3.1", "known_error": "In our tests against HSE06 with spin–orbit coupling, r²SCAN's mean masses were 8% off for the electrons of 12 semiconductors and 13% off for the holes of nine, which were mostly too light."}, "notes": ["A carrier's mass is the harmonic mean over directions.", "The distance to the next band is the least at one k-point, among the states within 0.1 eV of the edge.", "Spin–orbit coupling on its heavy atoms can change the masses markedly.", "Values are capped at 50 mₑ. A heavier mass is only rough, and the interpolation's noise can make it far too light.", "The remaining notes are on the crystal's structure and ground state.", "In a wide-gap oxide of Ti, V, Nb, Ta, Mo or W, the gap in r²SCAN is typically 0 to 15% below the measured edge of absorption, by our tests."], "structure": {"cell": {"a": 5.549, "c": 10.662}, "sites": [["Cs", "1a", 0, 0, 0], ["Ta", "1b", 0, 0, 0.5], ["Ta", "2d", "1/3", "2/3", 0.3016], ["Se", "2d", "1/3", "2/3", 0.7501], ["O", "6i", 0.1658, 0.8342, 0.3918], ["O", "6i", 0.4925, 0.5075, 0.8233]], "relaxed_in": "r²SCAN", "starting_structure": "a measured one from the Crystallography Open Database"}, "values": {"electron_mass_mₑ": 1.2, "electron_masses_by_direction_mₑ": {"in the ab plane": 0.8, "along c": "over 50"}, "electron_density_of_states_mass_mₑ": 1.9, "effective_density_of_conduction_states_at_300_K_per_cm3": 6.8e+19, "conduction_bottom_at": "Γ", "distance_to_the_next_conduction_band_eV": 0.15, "hole_mass_mₑ": 2.9, "hole_masses_by_direction_mₑ": {"in the ab plane": 1.9, "along c": "over 50"}, "hole_density_of_states_mass_mₑ": 3.9, "effective_density_of_valence_states_at_300_K_per_cm3": 1.9e+20, "valence_top_at": "Γ", "distance_to_the_next_valence_band_eV": 0.04}, "ground_state": {"method": "r²SCAN", "program": "dft", "energy_above_hull_meV_per_atom": 0, "magnetic_order": "none"}, "notes_on_the_results": {"notes": ["Electrons, whose edge lies at Γ: 0.80 mₑ in the ab plane and 180 along c, with a harmonic mean of 1.20. Their density-of-states mass, with all bands and valleys, is 1.94 mₑ. At the edge's own wavevector, the next band lies 0.21 eV higher. Among the states within 0.1 eV of the edge, that vertical distance falls to about 0.15 eV.", "Holes, whose edge lies at Γ: 1.95 mₑ in the ab plane and 490 along c, with a harmonic mean of 2.91. Their density-of-states mass, with all bands and valleys, is 3.89 mₑ. At the edge's own wavevector, the next band lies 0.18 eV lower. Among the states within 0.1 eV of the edge, that vertical distance falls to about 0.04 eV."]}, "run_times": {"this_property": ["r²SCAN single point with band energies, 2 runs (18 atoms, 48 k-points): 8 s (bands at 2 k-points) and 16 s (bands at 31 k-points) on 4 vCPUs (AMD EPYC).", "r²SCAN single point with band energies, 4 runs (18 atoms, 48 k-points): from 13 s (bands at 189 k-points) to 25 s (bands at 320 k-points) on 16 vCPUs (AMD EPYC), summing to 68 s.", "BoltzTraP2, band interpolation and Boltzmann transport (18 atoms, 7 bands, 455 irreducible k-points): 5 s on 4 vCPUs (Intel Xeon).", "Together these used 20 vCPU-minutes."]}}